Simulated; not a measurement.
{"formula": "Na2S", "space_group": "Fm-3m", "property": "refractive index and optical absorption", "method": {"name": "r²SCAN by independent particles, moved to HSE06's gap, without excitons, local fields, phonons or spin–orbit coupling", "program": "dft", "known_error": "In our tests on 54 crystals with direct gaps over 1.2 eV, it missed the refractive index measured below the gap by 3% on average, while Abbe numbers were about a quarter too high, and absorption near the edge was often only half the measured."}, "notes": ["The onsets share the error of HSE06's gap. In our tests on 150 semiconductors to which it gave 1 to 4 eV, HSE06 missed the measured gap by 0.3 eV on average, and was up to about 1 eV too narrow in ionic ones.", "The remaining notes are on the crystal's structure and ground state.", "The gap in r²SCAN is typically 20 to 30% too narrow, by our tests."], "caution": "The crystal's structure or ground state is in some doubt; see the notes after the results.", "structure": {"cell": {"a": 6.509}, "sites": [["Na", "8c", 0.25, 0.25, 0.25], ["S", "4a", 0, 0, 0]], "relaxed_in": "r²SCAN", "starting_structure": "a measured one from the Crystallography Open Database"}, "values": {"refractive_index_at_long_wavelengths": 1.82, "electronic_permittivity": 3.3, "refractive_index_at_589_nm": 1.89, "abbe_number": 16, "onset_of_direct_absorption_at_1_per_μm_eV": 3.54, "onset_above_band_gap_eV": 0.01, "onset_of_direct_absorption_at_10_per_μm_eV": 4.24, "direct_absorption_at_589_nm_per_μm": 0, "efficiency_of_an_ideal_solar_cell_0.5_μm_thick_by_direct_absorption_percent": 1.1}, "ground_state": {"method": "r²SCAN", "program": "dft", "energy_above_hull_meV_per_atom": 0, "magnetic_order": "none"}, "notes_on_the_results": {"notes": ["Every transition is moved up by 0.44 eV, which makes the least direct gap 3.53 eV, as in HSE06. That is also its band gap.", "The transition across r²SCAN's least direct gap, at Γ, is allowed: its Kane energy 2|p|²/m is 7.07 eV, as a mean over polarisations. That is summed over the 3 transitions within about 0.03 eV of the lowest.", "Up to 11 eV, the mean ε₂, smoothed, has peaks of 4.9 at 6.2 eV, 5.3 at 8.0 eV and 6.6 at 8.6 eV.", "The remaining notes are on the crystal's structure and ground state.", "Learned potentials relaxed some other structures of this formula and put them higher, and DFT didn't calculate them, so one may still be lower."]}, "run_times": {"this_property": ["HSE06 single point with band energies (3 atoms, 4×4×4 k-mesh, bands at 1 k-point): 3 s on 16 vCPUs (AMD EPYC).", "r²SCAN single point with independent-particle optics, 2 runs (3 atoms, 6×6×6 k-mesh): 3 s (1 k-point for the optics, 7 empty bands) and 4 s (14 empty bands) on 4 vCPUs (AMD EPYC).", "Together these used 76 vCPU-seconds."]}}